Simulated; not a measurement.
{"material": "Al₃Sc(111) on NaF(001) (rock salt structure)", "family": "metal films on oxides and halides", "design": {"metal": "Al3Sc(111)", "substrate": "NaF(001)"}, "interface": "Al₃Sc(111) on NaF(001) (rock salt structure)", "metal_structure": "L1₂", "model": "A clean film on a clean face, at 0 K. It is strained to a common cell with at least six of its atoms to a layer, and never to a smaller one or a multiple of that, even where the two lattices match, so it usually meets the face at many different sites. The work of adhesion is the work to part them, or twice the metal's surface energy if that is less. The contact angle follows from it by the Young–Dupré equation.", "method": "r²SCAN+rVV10 with PAW at 450 eV, in the DFT code. The learned potential PET-MAD searched for the face's reconstruction and the film's placing, and DFT relaxed the lowest that it found, with the ceramic's lower half held and the film's outer layers rigid. There is no dipole correction. Each material's crystal and surface energy, and an insulator's band edges, were calculated once beforehand, and aren't among this design's timed runs.", "check_against_measurements": {"summary": "The work of adhesion was compared with published wetting, mostly read at second hand (Harding 1970, Ogino 1973, Li 1992, Gladkikh 2015, and others). Nearly all is of liquid drops, whose works were divided by 0.78, the median ratio of the liquids' measured tensions to the calculated surface energies. On 46 pairs, changes were 0.73 J/m² off, against 0.84 for predicting none, but changes of substrate alone were no better than predicting none, and Fe, Co and Ni on silica came out about 1 J/m² too low. So the least change is supported only for a change of metal. A single contact angle, fitted to all pairs, does better, at 0.60. Pairs that reacted in the laboratory were left out, though some are allowed here, such as Ti on MgO. The angle was not scored, and the height and the barrier are unchecked. Three pairs that were found later, on Y₂O₃ and BaTiO₃, were missed by 0.4 to 0.6 J/m², and leave those figures nearly as they are. Only 16 of the listed crystals were compared, so the rest are unchecked, as are films of Sb, Bi and compounds.", "properties": {"work of adhesion": {"bar": "missed, with an error in a change of 0.73 J/m² where at most 0.45 was allowed, and 73% of signs right where 80% were needed", "least_change_taken_as_resolved": "0.8 J/m²"}}, "failed": {"a work of adhesion's change between two substrates": "an error in a change of 0.68 J/m², against a bar of 0.45 and 0.60 for predicting no change"}}, "warnings": ["To fit the cell, the film is strained by over 7% in one direction, far more than a thick film would hold. The work to part is that strained film's, while the metal's surface energy, which sets the contact angle and caps the work of adhesion, is the unstrained one.", "The film is perfectly ordered, and none of its elements is let gather at a face. Its contact angle is only formal."], "work_of_adhesion_J_per_m2": 0.41, "work_to_part_J_per_m2": 0.41, "work_to_part_before_sides_relax_J_per_m2": 0.85, "work_to_part_by_PET_MAD_J_per_m2": 0.35, "given_back_as_sides_relax_J_per_m2": {"film": 0.15, "ceramic": 0.28}, "contact_angle_degrees": 137, "metal_surface_energy_J_per_m2": 1.5, "ceramic_surface_energy_mean_of_both_faces_J_per_m2": 0.44, "first_layer_above_highest_ceramic_atom_angstrom": 2.41, "first_layer_to_nearest_ceramic_atom": {"Al–F": {"least_angstrom": 3.42, "mean_angstrom": 3.55, "film_atoms": 9, "film_atoms_near_the_least": 9, "near_means_within_angstrom": 0.35}, "Al–Na": {"least_angstrom": 3.14, "mean_angstrom": 3.5, "film_atoms": 9, "film_atoms_near_the_least": 6, "near_means_within_angstrom": 0.35}, "Sc–F": {"least_angstrom": 2.08, "mean_angstrom": 2.79, "film_atoms": 3, "film_atoms_near_the_least": 2, "near_means_within_angstrom": 0.35}, "Sc–Na": {"least_angstrom": 3.39, "mean_angstrom": 3.46, "film_atoms": 3, "film_atoms_near_the_least": 3, "near_means_within_angstrom": 0.35}}, "in_the_top_angstrom_of_a_cell_of_the_bare_face": "1 F and 1 Na", "area_angstrom2": 83.6, "film_principal_strains": [0.0563, -0.0852], "angle_as_laid_between_film_shortest_in_plane_bond_and_face_shortest_repeat_degrees": 11.3, "k_mesh": [3, 3, 1], "electron_barrier_with_HSE06_edges_eV": 2.89, "ceramic_HSE06_gap_on_its_mesh_eV": 8.73, "barrier_range_over_the_middle_atoms_eV": 0.61, "barrier_definition": "The bulk's HSE06 conduction edge, lined up on the electrostatic potential at the slab's middle atoms, less the slab's r²SCAN+rVV10 Fermi level. The range is the span of those atoms' line-ups. That span is between single sites of a thin, relaxed slab, and isn't the mean's error. In 173 test designs the innermost atoms alone moved the mean by at most about 0.25 eV.", "bulk_HSE06_and_r2SCAN_edges_seconds_on_16_CPUs": 4, "crystals": ["Al₃Sc is indexed in Pm-3m, with a = 4.079 Å, as DFT relaxed it. It started from the Materials Project's entry mp-2121, which PET-MAD relaxed first."], "structure_relaxed_by_PET_MAD": {"cell_angstrom": [[-6.464, 6.464, 0.0], [-3.232, -9.696, 0.0], [0.0, 0.0, 28.372]], "elements": ["F", "F", "F", "F", "F", "F", "F", "F", "Na", "Na", "Na", "Na", "Na", "Na", "Na", "Na", "F", "F", "F", "F", "F", "F", "F", "F", "Na", "Na", "Na", "Na", "Na", "Na", "Na", "Na", "F", "F", "F", "F", "F", "F", "F", "F", "Na", "Na", "Na", "Na", "Na", "Na", "Na", "Na", "F", "F", "F", "F", "F", "F", "F", "F", "Na", "Na", "Na", "Na", "Na", "Na", "Na", "Na", "Al", "Al", "Al", "Al", "Al", "Al", "Al", "Al", "Al", "Sc", "Sc", "Sc", "Al", "Al", "Al", "Al", "Al", "Al", "Al", "Al", "Al", "Sc", "Sc", "Sc", "Al", "Al", "Al", "Al", "Al", "Al", "Al", "Al", "Al", "Sc", "Sc", "Sc", "Al", "Al", "Al", "Al", "Al", "Al", "Al", "Al", "Al", "Sc", "Sc", "Sc"], "positions_angstrom": [[-4.846, -1.619, 5.5], [-4.846, 1.613, 5.5], [-4.846, 4.845, 5.5], [-8.078, 1.613, 5.5], [-1.614, -1.619, 5.5], [-1.614, 1.613, 5.5], [-4.846, -4.851, 5.5], [-8.078, -1.619, 5.5], [-6.463, -3.235, 5.533], [-6.463, -0.004, 5.533], [-6.463, 3.228, 5.533], [-3.231, -6.467, 5.533], [-3.231, -3.235, 5.533], [-3.231, -0.004, 5.533], [-3.231, 3.228, 5.533], [-6.463, 6.46, 5.533], [-6.464, -3.232, 7.819], [-6.464, 0.0, 7.819], [-6.464, 3.232, 7.819], [-3.232, -6.464, 7.819], [-3.232, -3.232, 7.819], [-3.232, 0.0, 7.819], [-3.232, 3.232, 7.819], [0.0, 0.0, 7.819], [-4.848, -1.616, 7.819], [-4.848, 1.616, 7.819], [-4.848, 4.848, 7.819], [-1.616, -4.848, 7.819], [-1.616, -1.616, 7.819], [-1.616, 1.616, 7.819], [-4.848, -4.848, 7.819], [-8.08, -1.616, 7.819], [-4.812, -1.644, 10.193], [-4.826, 1.642, 10.155], [-4.808, 4.824, 10.189], [-1.649, -4.811, 10.195], [-1.631, -1.628, 10.146], [-1.64, 1.657, 10.198], [-4.844, -4.843, 10.275], [-8.076, -1.608, 10.102], [-6.463, -3.222, 10.133], [-6.462, 0.005, 10.097], [-6.461, 3.238, 10.105], [-3.227, -6.46, 10.136], [-3.234, -3.228, 10.028], [-3.23, 0.009, 10.107], [-3.225, 3.24, 10.028], [0.006, 0.01, 10.092], [-6.405, -3.266, 12.413], [-6.503, -0.028, 12.365], [-6.459, 3.247, 12.36], [-3.264, -6.41, 12.424], [-2.99, -2.915, 13.329], [-3.227, 0.019, 12.361], [-6.714, -6.644, 13.308], [-3.186, -9.643, 12.359], [-4.878, -1.541, 12.54], [-4.934, 1.533, 12.425], [-8.131, -4.801, 12.523], [-1.546, -4.863, 12.542], [-1.506, -1.504, 12.403], [-4.811, -8.13, 12.556], [-4.84, -4.844, 12.631], [-8.071, -1.612, 12.34], [-9.328, -8.89, 15.666], [-11.489, 1.9, 15.788], [-10.377, -3.478, 15.649], [-13.113, -3.125, 15.76], [-12.058, -8.519, 15.841], [-7.73, -4.174, 15.825], [-8.637, -11.542, 15.833], [-10.759, -0.752, 15.824], [-9.692, -6.156, 15.754], [-6.997, -6.812, 15.374], [-12.47, -5.821, 15.382], [-8.13, -1.444, 15.84], [-8.242, -5.68, 18.089], [-13.59, -4.566, 18.093], [-9.315, -0.262, 18.15], [-12.023, 0.32, 18.057], [-10.926, -5.072, 18.022], [-9.802, -10.435, 18.113], [-7.736, -8.345, 18.025], [-13.13, -7.249, 18.062], [-8.836, -3.004, 18.114], [-6.128, -3.449, 18.216], [-11.496, -2.378, 18.184], [-10.43, -7.776, 18.185], [-12.596, -1.286, 20.516], [-11.519, -6.673, 20.516], [-7.21, -2.364, 20.516], [-8.825, -7.211, 20.516], [-14.212, -6.134, 20.516], [-9.903, -1.825, 20.516], [-6.671, -5.057, 20.516], [-12.057, -3.98, 20.516], [-10.98, -9.366, 20.516], [-8.287, -9.905, 20.516], [-10.441, 0.868, 20.516], [-9.364, -4.518, 20.516], [-9.364, -8.827, 22.872], [-11.519, 1.946, 22.872], [-10.441, -3.441, 22.872], [-13.135, -2.902, 22.872], [-12.057, -8.289, 22.872], [-7.748, -3.98, 22.872], [-8.826, -11.521, 22.872], [-10.98, -0.748, 22.872], [-9.903, -6.134, 22.872], [-7.21, -6.673, 22.872], [-12.596, -5.595, 22.872], [-8.287, -1.286, 22.872]]}, "structure_relaxed_by_DFT": {"cell_angstrom": [[-6.464, 6.464, 0.0], [-3.232, -9.696, 0.0], [0.0, 0.0, 28.372]], "elements": ["F", "F", "F", "F", "F", "F", "F", "F", "Na", "Na", "Na", "Na", "Na", "Na", "Na", "Na", "F", "F", "F", "F", "F", "F", "F", "F", "Na", "Na", "Na", "Na", "Na", "Na", "Na", "Na", "F", "F", "F", "F", "F", "F", "F", "F", "Na", "Na", "Na", "Na", "Na", "Na", "Na", "Na", "F", "F", "F", "F", "F", "F", "F", "F", "Na", "Na", "Na", "Na", "Na", "Na", "Na", "Na", "Al", "Al", "Al", "Al", "Al", "Al", "Al", "Al", "Al", "Sc", "Sc", "Sc", "Al", "Al", "Al", "Al", "Al", "Al", "Al", "Al", "Al", "Sc", "Sc", "Sc", "Al", "Al", "Al", "Al", "Al", "Al", "Al", "Al", "Al", "Sc", "Sc", "Sc", "Al", "Al", "Al", "Al", "Al", "Al", "Al", "Al", "Al", "Sc", "Sc", "Sc"], "positions_angstrom": [[-4.846, -1.619, 5.5], [-4.846, 1.613, 5.5], [-4.846, 4.845, 5.5], [-8.078, 1.613, 5.5], [-1.614, -1.619, 5.5], [-1.614, 1.613, 5.5], [-4.846, -4.851, 5.5], [-8.078, -1.619, 5.5], [-6.463, -3.235, 5.533], [-6.463, -0.004, 5.533], [-6.463, 3.228, 5.533], [-3.231, -6.467, 5.533], [-3.231, -3.235, 5.533], [-3.231, -0.004, 5.533], [-3.231, 3.228, 5.533], [-6.463, 6.46, 5.533], [-6.464, -3.232, 7.819], [-6.464, 0.0, 7.819], [-6.464, 3.232, 7.819], [-3.232, -6.464, 7.819], [-3.232, -3.232, 7.819], [-3.232, 0.0, 7.819], [-3.232, 3.232, 7.819], [0.0, 0.0, 7.819], [-4.848, -1.616, 7.819], [-4.848, 1.616, 7.819], [-4.848, 4.848, 7.819], [-1.616, -4.848, 7.819], [-1.616, -1.616, 7.819], [-1.616, 1.616, 7.819], [-4.848, -4.848, 7.819], [-8.08, -1.616, 7.819], [-4.811, -1.646, 10.148], [-4.822, 1.641, 10.115], [-4.808, 4.823, 10.148], [-1.645, -4.811, 10.146], [-1.63, -1.632, 10.112], [-1.642, 1.656, 10.144], [-4.845, -4.846, 10.214], [-8.073, -1.61, 10.068], [-6.46, -3.224, 10.121], [-6.459, 0.005, 10.082], [-6.458, 3.236, 10.099], [-3.223, -6.461, 10.115], [-3.231, -3.231, 10.043], [-3.227, 0.005, 10.099], [-3.226, 3.238, 10.042], [0.008, 0.008, 10.076], [-6.401, -3.274, 12.342], [-6.497, -0.029, 12.29], [-6.447, 3.242, 12.302], [-3.273, -6.403, 12.339], [-2.932, -2.972, 13.298], [-3.22, 0.011, 12.301], [-6.658, -6.693, 13.277], [-3.18, -9.639, 12.282], [-4.875, -1.548, 12.546], [-4.932, 1.526, 12.418], [-8.13, -4.794, 12.543], [-1.549, -4.873, 12.542], [-1.494, -1.5, 12.4], [-4.798, -8.128, 12.537], [-4.857, -4.868, 12.632], [-8.069, -1.606, 12.343], [-9.342, -8.895, 15.62], [-11.51, 1.916, 15.751], [-10.387, -3.477, 15.611], [-13.136, -3.165, 15.766], [-12.082, -8.558, 15.854], [-7.744, -4.204, 15.823], [-8.616, -11.54, 15.832], [-10.727, -0.737, 15.842], [-9.658, -6.147, 15.767], [-6.976, -6.835, 15.34], [-12.456, -5.851, 15.341], [-8.116, -1.47, 15.897], [-8.237, -5.699, 18.11], [-13.581, -4.58, 18.112], [-9.312, -0.276, 18.189], [-11.994, 0.349, 18.054], [-10.899, -5.044, 18.012], [-9.772, -10.412, 18.124], [-7.772, -8.382, 18.013], [-13.168, -7.288, 18.055], [-8.869, -3.046, 18.122], [-6.149, -3.438, 18.229], [-11.513, -2.361, 18.191], [-10.456, -7.767, 18.192], [-12.608, -1.285, 20.534], [-11.531, -6.671, 20.534], [-7.222, -2.362, 20.534], [-8.838, -7.21, 20.534], [-14.224, -6.133, 20.534], [-9.915, -1.824, 20.534], [-6.683, -5.056, 20.534], [-12.07, -3.978, 20.534], [-10.992, -9.365, 20.534], [-8.299, -9.903, 20.534], [-10.454, 0.87, 20.534], [-9.376, -4.517, 20.534], [-9.376, -8.826, 22.889], [-11.531, 1.947, 22.889], [-10.454, -3.44, 22.889], [-13.147, -2.901, 22.889], [-12.07, -8.287, 22.889], [-7.76, -3.978, 22.889], [-8.838, -11.519, 22.889], [-10.992, -0.746, 22.889], [-9.915, -6.133, 22.889], [-7.222, -6.672, 22.889], [-12.608, -5.594, 22.889], [-8.299, -1.285, 22.889]]}, "notes_on_the_results": {"warnings": ["The ceramic's top, from which the height is taken, is at its highest F, and 0.90 Å above the bare face's. Of the atoms in its outer 1 Å, 2 of 8 F have risen by 0.89 to 0.90 Å, 5 of 8 Na have risen by 0.16 to 0.24 Å and 2 of 8 F have sunk by 0.10 to 0.11 Å. The rest have kept their heights within 0.1 Å."]}, "run_times": ["search of a film's placings with PET-MAD (112 atoms): 125 s on 16 vCPUs (AMD EPYC).", "r²SCAN+rVV10 relaxation of a slab, 5 runs (48 to 112 atoms): 47 to 366 s each on 16 vCPUs (AMD EPYC).", "r²SCAN+rVV10 levels of a slab (112 atoms): 51 s on 16 vCPUs (AMD EPYC)."]}